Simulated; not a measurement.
{"formula": "Ta3Al2C", "space_group": "P4_132", "property": "Bader charges", "method": {"name": "r²SCAN, with Bader's analysis of the density", "program": "our DFT code", "known_error": "In our tests on over 100 crystals, our DFT code's and VASP's mean charges of an element differed by 0.01 e in the median, and by about 0.3 e at most, in perchlorates, where our DFT code's match a calculation with all the electrons."}, "notes": ["A Bader charge is not an oxidation state: in a salt it's usually smaller, and in an alloy it also counts how the atoms share the space.", "Our own script averages the atoms' charges, and gives any maximum of the density on a bond between two like atoms of a non-metal or metalloid to those atoms.", "Electrons between the atoms, as in an electride, count as an atom's unless the density has a maximum there.", "The values leave out spin–orbit coupling."], "structure": {"cell": {"a": 7.059}, "sites": [["Ta", "12d", 0.125, 0.205, 0.455], ["Al", "8c", 0.0705, 0.0705, 0.0705], ["C", "4a", 0.375, 0.375, 0.375]], "relaxed_in": "r²SCAN", "starting_structure": "a calculated one from the Materials Project"}, "values": {"mean_charges_e": {"Ta": 0.63, "Al": 0.03, "C": -1.97}, "mean_basin_volumes_Å3": {"Ta": 16.2, "Al": 14.1, "C": 11.2}}, "ground_state": {"method": "r²SCAN", "program": "our DFT code", "energy_above_hull_meV_per_atom": 0, "magnetic_order": "none"}, "run_times": {"this_property": ["Our DFT code, r²SCAN single point with Bader charges (24 atoms, 256 k-points): 2.1 min on 4 vCPUs (Intel Xeon)."]}}